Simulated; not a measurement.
{"formula": "NbO2", "space_group": "I4_1/a", "property": "a dopant's or impurity's charge states, levels and formation energy", "of": {"defect": "interstitial N"}, "series": ["Guests between the atoms in NbO2 (I4_1/a)", "N between the atoms in different crystals"], "results": {"r²SCAN": {"method": {"name": "r²SCAN supercell at one k-point, searched from several starting structures in PBEsol, with more supplied afterwards, corrected for its size, and set against HSE06's band edges, with the energies of the states that are stable or nearly so from a larger supercell of 192 atoms at four k-points", "program": "VASP 6.6.1 for the supercells and the alignment of the band edges, and our DFT code for the host's permittivities, gap in HSE06 and competing phases, with our own scripts for the search, the relaxations and the size correction", "known_error": "As it's run here, against 10 measured levels of interstitials (all in Si or Ge), this method was 0.08 eV off on average, or 7% of the gap (18% at worst), where guessing mid-gap is 27% off. Any that it didn't find in the gap (2) count as at its edge. That passed our mark. The tests of the method as it's run here weren't blind: the calculation, and our rules for which values count, were refined after results on those cases had been seen, though nothing was fitted to them. Formation energies were checked only for 8 interstitial 3d metals in Si, and were 0.43 eV (16%) from measured ones on average, and mostly too low.", "formation_energies": "They are VASP's, all raised by 0.30 eV, which is our DFT code's difference from it on single points at a charge of +1, each with its own elements. That is because VASP's PAW files here are lighter. The codes' difference can change with the guest's valence and bonds, so at another charge most of that shift may not apply."}, "values": {"host_band_gap_in_HSE06_eV": 1.5, "stable_charges": [-1, -3], "further_charges_may_be_stable": true, "transition_levels": [{"charges": "-1/-3", "above_valence_band_eV": 1.18, "below_conduction_band_eV": 0.32}], "formation_energy_with_fermi_level_at_valence_band_top_eV": {"-1": 3.56, "-3": 5.93}, "formation_energy_with_fermi_level_in_mid_gap_eV": null, "growth_for_these_energies": {"favours_the_defect": "most", "chemical_potentials_from_elements_at_0_K_eV": {"N": -1.32}, "in_equilibrium_with": ["solid NbN from the Materials Project", "solid Nb₁₂O₂₉ from the Materials Project"]}}, "bader_charges": {"method": "Bader's partition of r²SCAN's density in our DFT code, on VASP's structures and spins, in units of e. They are usually much smaller than formal charges.", "by_the_cell's_charge": {"+3": {"guest": -1.37, "nearest_neighbours": [{"element": "Nb", "count": 4, "mean_charge": 2.65, "in_the_perfect_crystal": 2.47}, {"element": "O", "count": 3, "mean_charge": -1.17, "in_the_perfect_crystal": -1.23}]}, "+1": {"guest": -1.43, "nearest_neighbours": [{"element": "Nb", "count": 3, "mean_charge": 2.45, "in_the_perfect_crystal": 2.45}]}, "−1": {"guest": -1.43, "nearest_neighbours": [{"element": "Nb", "count": 3, "mean_charge": 2.43, "in_the_perfect_crystal": 2.45}]}, "−3": {"guest": -1.39, "nearest_neighbours": [{"element": "Nb", "count": 4, "mean_charge": 2.52, "in_the_perfect_crystal": 2.47}, {"element": "O", "count": 3, "mean_charge": -1.18, "in_the_perfect_crystal": -1.23}]}}}, "second_code": {"method": "Our DFT code repeated the stable states in r²SCAN as single points on VASP's structures and spins, with its own PAW files and its own energies of the elements. It then searched each for a lower electronic state, with the spin free and the atoms held. The structures, the band edges, any change in a larger supercell and any hydrogen-like estimate are taken from the first calculation, so those aren't checked.", "search_by_charge": {"+3": "It found no state more than 0.05 eV lower.", "+1": "It found no state more than 0.05 eV lower.", "−1": "It found no state more than 0.05 eV lower.", "−3": "It found no state more than 0.05 eV lower."}}}, "HSE06": {"method": {"name": "HSE06 supercell at one k-point, with the atoms relaxed from where r²SCAN left them after a search in PBEsol, and from the structures that were supplied afterwards, and corrected for its size, with r²SCAN's changes of energy in a larger supercell of 192 atoms at four k-points", "program": "Our DFT code, after the semilocal runs in VASP 6.6.1, with our own scripts for the search, the relaxations and the size correction", "known_error": "As it's run here, against 9 measured levels of interstitials (all in Si or Ge), this method was 0.13 eV off on average, or 12% of the gap (28% at worst), where guessing mid-gap is 26% off. Any that it didn't find in the gap (2) count as at its edge. That missed our pass mark, since it lacked over a fifth of the levels. It gave no value for 1 more. The tests of the method as it's run here weren't blind: the calculation, and our rules for which values count, were refined after results on those cases had been seen, though nothing was fitted to them."}, "values": {"host_band_gap_eV": 1.5, "stable_charges": null, "transition_levels": [{"charges": "+3/+1", "above_valence_band_eV": null, "below_conduction_band_eV": null}, {"charges": "+1/-1", "above_valence_band_eV": null, "below_conduction_band_eV": null}, {"charges": "-1/-3", "above_valence_band_eV": null, "below_conduction_band_eV": null}]}}, "DD-RSH-CAM": {"method": {"name": "DD-RSH-CAM supercell at one k-point, with the atoms relaxed from where r²SCAN left them after a search in PBEsol, and from the structures that were supplied afterwards, and corrected for its size, with r²SCAN's changes of energy in a larger supercell of 192 atoms at four k-points", "program": "Our DFT code, after the semilocal runs in VASP 6.6.1, with our own scripts for the search, the relaxations and the size correction", "known_error": "As it's run here, against 9 measured levels of interstitials (all in Si or Ge), this method was 0.23 eV off on average, or 20% of the gap (54% at worst), and mostly too high, where guessing mid-gap is 26% off. Any that it didn't find in the gap (2) count as at its edge. That missed our pass mark, since it lacked over a fifth of the levels. It gave no value for 1 more. The tests of the method as it's run here weren't blind: the calculation, and our rules for which values count, were refined after results on those cases had been seen, though nothing was fitted to them."}, "values": {"host_band_gap_eV": 1.53, "stable_charges": null, "transition_levels": [{"charges": "+3/+1", "above_valence_band_eV": null, "below_conduction_band_eV": null}, {"charges": "+1/-1", "above_valence_band_eV": null, "below_conduction_band_eV": null}, {"charges": "-1/-3", "above_valence_band_eV": null, "below_conduction_band_eV": null}]}}}, "agreement": "This defect has settled charges or levels only in r²SCAN, so no other functional confirms them. At a charge of +1 the two hybrids ended in different structures. Each tried the other's only where its notes say so, and no value of r²SCAN's comes from either.", "explaining_quantities": {"about": "These are for the first supercell, and the charges that came out stable, except those whose energy is only an estimate. Each functional relaxes from the last one's structure, and stops once it's predicted to gain under 8 meV more (16 in r²SCAN, after its first step), so distances may be a few hundredths of an Å off its own minimum, or still the last one's. One k-point can split bonds that should be equal, by as much as 6% for a soft centre in a narrow gap, and so a splitting of that size doesn't show a real distortion. A guest's move off its site may be false too. Orbitals are Kohn–Sham ones at the supercell's one k-point, which misses the band edges, and count from that functional's own valence-band top with no correction for the cell's charge, so they aren't transition levels. The nearest atoms needn't all be bonded.", "host_band_edges_on_r²SCAN's_structure_with_the_mean_potentials_aligned": {"r²SCAN": {"valence_band_top_eV": 0.0, "conduction_band_bottom_eV": 0.7}, "HSE06": {"valence_band_top_eV": -0.5, "conduction_band_bottom_eV": 1.0}}, "host_static_permittivity_in_r²SCAN_principal_values": [21.6, 35.6, 35.6], "r²SCAN": {"moments_and_shares": "within VASP's atomic spheres", "by_charge": {"+3": {"is_settled": false, "nearest_atoms_Å": {"Nb": [2.09, 2.1, 2.11, 2.16], "O": [2.24, 2.37, 2.42]}, "largest_move_of_a_host_atom_Å": 1.21, "the_cell's_moment_μB": 0, "highest_filled_orbital": {"eV": 0.23, "percent_on_the_guest": 0}, "lowest_empty_orbital": {"eV": 0.68, "percent_on_the_guest": 0}}, "+1": {"is_settled": false, "nearest_atoms_Å": {"Nb": [1.89, 2.01, 2.08], "O": [2.71]}, "largest_move_of_a_host_atom_Å": 3.1, "the_cell's_moment_μB": 0, "highest_filled_orbital": {"eV": 0.12, "percent_on_the_guest": 1}, "lowest_empty_orbital": {"eV": 0.72, "percent_on_the_guest": 0}}, "-1": {"no_atom_moved_in_this_functional": true, "nearest_atoms_Å": {"Nb": [1.89, 2.0, 2.08], "O": [2.7]}, "largest_move_of_a_host_atom_Å": 3.08, "the_cell's_moment_μB": 0, "highest_filled_orbital": {"eV": 0.28, "percent_on_the_guest": 0}, "lowest_empty_orbital": {"eV": 0.7, "percent_on_the_guest": 0}}, "-3": {"nearest_atoms_Å": {"Nb": [2.09, 2.14, 2.14, 2.18], "O": [2.24, 2.41, 2.42, 2.57]}, "largest_move_of_a_host_atom_Å": 1.08, "the_cell's_moment_μB": 0, "highest_filled_orbital": {"eV": 0.21, "percent_on_the_guest": 2}, "lowest_empty_orbital": {"eV": 0.73, "percent_on_the_guest": 0}}}}, "HSE06": {"moments_and_shares": "Hirshfeld's and Voronoi's, in our DFT code", "by_charge": {"+3": {"is_settled": false, "nearest_atoms_Å": {"Nb": [2.07, 2.07, 2.1, 2.13], "O": [2.2, 2.34, 2.4]}, "largest_move_of_a_host_atom_Å": 1.18, "the_cell's_moment_μB": 0, "highest_filled_orbital": {"eV": 0.28, "percent_on_the_guest": 0}, "lowest_empty_orbital": {"eV": 1.5, "percent_on_the_guest": 0}}, "+1": {"is_settled": false, "nearest_atoms_Å": {"Nb": [2.05, 2.1, 2.1, 2.19], "O": [2.21, 2.35, 2.38]}, "largest_move_of_a_host_atom_Å": 1.13, "the_cell's_moment_μB": 0, "highest_filled_orbital": {"eV": 0.18, "percent_on_the_guest": 2}, "lowest_empty_orbital": {"eV": 1.53, "percent_on_the_guest": 1}}, "-1": {"is_settled": false, "nearest_atoms_Å": {"Nb": [1.87, 1.99, 2.09], "O": [2.69]}, "largest_move_of_a_host_atom_Å": 3.1, "the_cell's_moment_μB": 0, "highest_filled_orbital": {"eV": 0.34, "percent_on_the_guest": 1}, "lowest_empty_orbital": {"eV": 1.55, "percent_on_the_guest": 1}}, "-3": {"is_settled": false, "nearest_atoms_Å": {"Nb": [2.06, 2.15, 2.17, 2.18], "O": [2.18, 2.37, 2.4, 2.55]}, "largest_move_of_a_host_atom_Å": 1.03, "the_cell's_moment_μB": 0, "highest_filled_orbital": {"eV": 0.3, "percent_on_the_guest": 3}, "lowest_empty_orbital": {"eV": 1.57, "percent_on_the_guest": 1}}}}, "DD-RSH-CAM": {"moments_and_shares": "Hirshfeld's and Voronoi's, in our DFT code", "by_charge": {"+3": {"is_settled": false, "nearest_atoms_Å": {"Nb": [2.07, 2.08, 2.1, 2.13], "O": [2.19, 2.33, 2.39]}, "largest_move_of_a_host_atom_Å": 1.17, "the_cell's_moment_μB": 0, "highest_filled_orbital": {"eV": 0.26, "percent_on_the_guest": 0}, "lowest_empty_orbital": {"eV": 1.54, "percent_on_the_guest": 0}}, "+1": {"is_settled": false, "nearest_atoms_Å": {"Nb": [1.86, 2.01, 2.1], "O": [2.69]}, "largest_move_of_a_host_atom_Å": 3.16, "the_cell's_moment_μB": 0, "highest_filled_orbital": {"eV": 0.17, "percent_on_the_guest": 5}, "lowest_empty_orbital": {"eV": 1.58, "percent_on_the_guest": 1}}, "-1": {"is_settled": false, "nearest_atoms_Å": {"Nb": [1.86, 2.0, 2.09], "O": [2.7]}, "largest_move_of_a_host_atom_Å": 3.12, "the_cell's_moment_μB": 0, "highest_filled_orbital": {"eV": 0.33, "percent_on_the_guest": 1}, "lowest_empty_orbital": {"eV": 1.58, "percent_on_the_guest": 1}}, "-3": {"is_settled": false, "nearest_atoms_Å": {"Nb": [2.06, 2.15, 2.17, 2.18], "O": [2.17, 2.36, 2.39, 2.55]}, "largest_move_of_a_host_atom_Å": 1.02, "the_cell's_moment_μB": 0, "highest_filled_orbital": {"eV": 0.31, "percent_on_the_guest": 3}, "lowest_empty_orbital": {"eV": 1.59, "percent_on_the_guest": 1}}}}}, "structure": {"host": {"relaxed_in": "r²SCAN", "relaxed_by": "our DFT code", "origin_choice": 2, "cell": {"a": 13.726, "c": 5.99}, "sites": [["Nb", "16f", 0.114, 0.1244, 0.4736], ["Nb", "16f", 0.1251, 0.3845, 0.2206], ["O", "16f", 0.0127, 0.3742, 0.9898], ["O", "16f", 0.0259, 0.3757, 0.5032], ["O", "16f", 0.1251, 0.0129, 0.2573], ["O", "16f", 0.125, 0.0239, 0.7486]], "starting_structure": "a measured one from the Crystallography Open Database"}, "defect_in_r²SCAN": {"supercell_vectors_Å": [[-6.863, -6.863, -2.995], [-6.863, 6.863, -2.995], [0.0, 0.0, -11.981]], "the_16_nearest_atoms_from_the_guest_by_charge_Å": {"+3, not settled": [["Nb", 1.07, -1.79, 0.14], ["Nb", -1.89, 0.93, 0.07], ["Nb", 1.09, 0.94, 1.54], ["Nb", 1.13, 1.12, -1.45], ["O", 2.24, -0.02, 0.02], ["O", -0.94, 1.47, -1.61], ["O", -0.96, 1.3, 1.8], ["O", -2.44, -0.94, 0.13], ["O", -0.27, -2.29, -1.38], ["O", 1.16, 2.52, 0.16], ["O", -0.35, -2.34, 1.62], ["O", 1.12, -0.3, -2.82], ["O", 1.09, -0.12, 3.26], ["O", 2.4, -2.26, -1.38], ["Nb", -2.24, -2.31, -1.58], ["O", -2.32, -0.71, -2.82]], "+1, not settled": [["Nb", 0.03, -1.51, 1.14], ["Nb", -0.02, 1.95, -0.49], ["Nb", 0.15, -1.25, -1.66], ["O", 1.36, 1.99, 1.23], ["O", -1.4, 2.0, 1.23], ["O", 0.07, -2.83, -0.34], ["O", 1.1, -0.28, 2.66], ["O", -1.14, -0.25, 2.65], ["O", -2.07, -1.74, 1.05], ["O", 2.17, -1.67, 1.04], ["O", -1.9, -1.4, -1.77], ["O", 2.11, -1.39, -1.75], ["O", -1.6, 1.88, -1.85], ["O", 1.56, 1.96, -1.87], ["Nb", -0.02, 1.55, 2.72], ["O", -0.03, -0.2, -3.44]], "-1": [["Nb", 0.04, -1.49, 1.15], ["Nb", -0.01, 1.94, -0.48], ["Nb", 0.16, -1.29, -1.62], ["O", 1.37, 1.97, 1.24], ["O", -1.39, 1.99, 1.25], ["O", 1.11, -0.35, 2.63], ["O", 0.06, -2.87, -0.31], ["O", -1.12, -0.31, 2.65], ["O", -2.05, -1.76, 1.05], ["O", -1.9, -1.42, -1.75], ["O", 2.18, -1.7, 1.03], ["O", -1.6, 1.85, -1.84], ["O", 2.13, -1.42, -1.73], ["O", 1.57, 1.92, -1.86], ["Nb", -0.01, 1.59, 2.87], ["O", -0.01, -0.22, -3.39]], "-3": [["Nb", 0.96, 1.22, -1.4], ["Nb", 1.09, -1.84, 0.0], ["Nb", -1.84, 1.08, 0.14], ["Nb", 1.04, 1.17, 1.52], ["O", -0.16, 2.23, 0.06], ["O", 1.43, -0.89, 1.73], ["O", 1.34, -1.01, -1.74], ["O", -0.82, -2.43, 0.0], ["O", 2.48, 1.07, -0.03], ["O", -2.25, -0.22, -1.54], ["O", -2.26, -0.42, 1.58], ["O", -0.19, 1.1, -3.0], ["O", -0.39, 1.12, 3.03], ["Nb", -2.38, -2.17, -1.33], ["Nb", -2.32, -2.44, 1.36], ["O", -2.23, 2.47, -1.5]]}}}, "notes": {"on all the methods": ["The perfect crystal gains by a distortion that a defect or a carrier set off in another calculation, so it is probably unstable at 0 K. These numbers count from the undistorted form, and a state whose cell has taken up that distortion comes out too low.", "Charges from +3 to −3 were calculated, in a supercell of 96 atoms whose images lie 10.2 Å apart. There, at one mean-value k-point, away from Γ, VASP relaxed 153 defect structures with PBEsol, and then, with r²SCAN, the best at each charge that the defect held. A relaxation stops, often at its first step in the second functional, once it is predicted to gain under 4 meV more in the first or 8 meV in the second (16 after its first step), and that gain is counted. One that runs out of steps may have up to 50 meV left. The size correction (after Kumagai and Oba) uses a static permittivity of 22 to 36 by axis. Of the structures in PBEsol, 60 began from random places, at charges of +3, +1, 0, −1 and −3, and 22 of these came to no usable end. Where PBEsol left other forms near the best there, the lowest few were relaxed in r²SCAN too. That stage found no clearly lower state that is counted. Since the first supercell's size can decide between close structures, three more of them, at charges of +3, +1 and −1, were relaxed in r²SCAN in a larger one too. Of those, one gave no usable energy. No clearly lower state came of that. After all that, two more structures were supplied, since other runs of ours suggested a lower state or a further stable charge. At +1 and −1 there were two that we had reached by relaxations, at this charge or others, from a starting structure with the guest in a host atom's place and that atom beside it. Each was relaxed in r²SCAN in the first supercell and, if it was sound there, in the larger one, which decides. That lowered r²SCAN's own state by 0.21 eV at +1 and 0.45 eV at −1. Each form that we had reached so was also tried in PBEsol at any nearby charge where it seemed promising, and only the best were supplied.", "But for what was supplied, only its likeliest places and some random ones were calculated, so a lower one may have been missed.", "A guest that takes a host atom's site, and leaves that atom between the others, can count as this defect too, but the search often misses such forms. The values aren't compared with those of the two as separate defects, which may cost less.", "At a charge of +3, +1 and −1 the larger supercell changed the energy by far more than is usual, so the two cells may have relaxed to different structures, and the energies and levels there are less sure.", "Only the nearest neighbours are listed, so longer bonds may be left out.", "Every value leaves out spin–orbit coupling, which in r²SCAN hardly changes the host's gap.", "The host was relaxed with its symmetry kept. On a coarser k-mesh that both codes took, VASP's gap with the supercell's PAW files differs from our DFT code's in HSE06 by −0.031 eV (−2.1%).", "DD-RSH-CAM's share of exact exchange comes from the electronic permittivity in r²SCAN, and wasn't made self-consistent. Fitted to the screening in the random-phase approximation on r²SCAN's bands, its inverse range is 1.37 Å⁻¹.", "The search can still miss a lower structure. In 91 settled defects of a random sample, twelve further random starting structures at each charge that they held lowered the least energy at some Fermi level by over 0.1 eV in 11, in r²SCAN's first supercell. The median of those falls was 0.4 eV (17% of the gap), and the largest 1.9 eV. Counting unstable charges too, 27 of 424 states fell by over 0.1 eV. This record's values include no such further random structures.", "To scale any error here, 0.1 eV is 6.7% of this crystal's gap in HSE06. The tests and other runs of ours that the methods' notes cite mostly used earlier builds of the programs."], "on r²SCAN": ["Aligned by the mean electrostatic potential, HSE06's valence-band top lies 0.50 eV below r²SCAN's, and its conduction-band bottom 0.31 eV above r²SCAN's, whose gap is 0.70 eV with the supercell's settings. Unless it is said below, a deep level stays put while those edges move, so its depth changes by that edge's shift.", "With r²SCAN, VASP also relaxed the states that are stable or nearly so in a larger supercell, of 192 atoms whose images lie 13.2 Å apart, and corrected them likewise. That changed their energies by +1.10 eV at +3, +0.70 eV at +1, +0.60 eV at −1 and −0.41 eV at −3. In that cell they and the perfect crystal were last relaxed with four k-points in place of one, which by itself changed their energies by up to 0.06 eV. The results include those changes, while the structures are the first cell's. Any other charge takes the change of the nearest one that was repeated. Counting from the valence-band top, the first cell alone gave (+3/+1) unsettled at 0.92 eV; (+1/−1) unsettled at 0.97 eV. A still larger cell might move the formation energy by up to as much again, either way.", "The level (−1/−3) is where those two charges cross, but the charge −2 may be stable between them, since its hole might trap itself in so polar a crystal, and no distortion that would trap it was calculated. The charge of −1 may not be stable at all, since the state at a charge of −2 may lie lower.", "At a charge of −3, it has 4 Nb at 2.09 to 2.18 Å and 3 O at 2.24 to 2.42 Å, and one O atom has moved 1.1 Å away from it. At a charge of −1, it has 3 Nb at 1.89 to 2.08 Å, and one O atom has moved 3.1 Å away from it. At a charge of +1, it has 3 Nb at 1.89 to 2.08 Å, and one O atom has moved 3.1 Å away from it. At a charge of +3, it has 4 Nb at 2.09 to 2.16 Å and 3 O at 2.24 to 2.42 Å, and one O atom has moved 1.2 Å away from it.", "From its element at 0 K, whatever else that would form, it costs 1.32 eV less.", "The study stops at a charge of +3, though the defect may have more electrons to lose. So a level may be missing, and the formation energy too high where the Fermi level is low.", "These further numbers aren't settled. States at a charge of +2, 0 and −2 aren't counted, since a carrier might trap itself more deeply. If they are counted, then by r²SCAN's own states, at +3, +2, +1, 0, −1, −2 and −3, the metastable (−2/−3) lies 0.48 eV above the valence-band top, the metastable (+1/0) lies 0.32 eV below the conduction-band bottom and (+3/+2) lies 1.11 eV inside the conduction band.", "At a charge of +1, but for the move of the valence-band top to HSE06's, holes are bound hardly more deeply than in the perfect crystal, if at all, and may lie on the host. So that charge isn't counted. Whether a charge more positive than −1 is stable isn't known, since that turns on an energy that this method can't give.", "These numbers aren't settled, and are only for information. With the Fermi level at the valence-band top, the formation energy came out at 0.28 eV at a charge of +3 and 1.73 eV at +1. Counted from the valence-band top, the runs put the level (+3/+1) at 0.72 eV and the level (+1/−1) at 0.92 eV. In mid-gap the formation energy came out at 2.48 eV.", "N₂ and O₂ are taken as no richer than at 1000 K and 1 bar, and all else is at 0 K.", "The chemical potentials rest on energies at 0 K in r²SCAN, by our DFT code, of the elements, the host and any competing phases, each relaxed within its symmetry and searched for lower magnetic states in small cells. Those phases were picked from lists of known and predicted crystals by earlier calculations and learned potentials' estimates, so one may have been missed. Unmeasured cells that seem to be only the host with a little of the guest weren't counted.", "By these energies, which may misrank them, this crystal lies at least 3 meV per atom above another form of its formula. Competing phases that are at least four fifths that formula were raised by as much for that part of their atoms, or that difference would count many times over.", "Between the charges +3 and +1 this N's Bader charge changes by only 0.06 e, so the carriers that make that difference probably lie mostly on the host's atoms.", "Between the charges +1 and −1 this N's Bader charge changes by only 0.01 e, so the carriers that make that difference probably lie mostly on the host's atoms.", "Between the charges −1 and −3 this N's Bader charge changes by only 0.04 e, so the carriers that make that difference probably lie mostly on the host's atoms.", "At a charge of +1 and −1 it has in effect taken one O's site in the first supercell, so the atom without a site is the host's."], "on HSE06": ["Our DFT code then relaxed the perfect cell and nine of the defect's structures in HSE06, on the same lattice. The perfect cell's atoms moved by up to 0.03 Å, which gained 0.30 eV, and the defect's structures were given the same moves beforehand. The valence-band top and the gap of 1.50 eV are HSE06's by our DFT code for the crystal's own cell, whose atoms were relaxed likewise, but on a k-mesh and with its symmetry kept. That hardly changed the gap.", "The study in r²SCAN has these doubts. At a charge of +1, but for the move of the valence-band top to HSE06's, holes are bound hardly more deeply than in the perfect crystal, if at all, and may lie on the host. So that charge isn't counted. Whether a charge more positive than −1 is stable isn't known, since that turns on an energy that this method can't give. The hybrid started only from what was supplied, and from that study's structures, so a level beside a charge of +1 isn't settled here either.", "At each structure's end our DFT code searched for a lower electronic state, with the net spin free. The atoms were held in that search, so it can miss a state that is lower only once they have moved. For the states that count it found none more than 0.03 eV lower.", "Last, this hybrid relaxed the defect straight from each supplied structure. At −1 that gave the state that counts, whose gain on relaxing is from there. At +1 that gave no clearly lower state that is counted.", "With r²SCAN, VASP also relaxed the states that are stable or nearly so in a larger supercell, of 192 atoms whose images lie 13.2 Å apart, and corrected them likewise. That changed their energies by +1.10 eV at +3, +0.70 eV at +1, +0.60 eV at −1 and −0.41 eV at −3. In that cell they and the perfect crystal were last relaxed with four k-points in place of one, which by itself changed their energies by up to 0.06 eV. HSE06 wasn't run in that cell, and its energies at those charges are given the same changes. Any other charge takes the change of the nearest one that was repeated. An exception is a charge of +1, where HSE06's energy is changed by +0.75 eV instead. There the larger cell seems to have fallen into a lower form that HSE06's cell already has, and whose gain would otherwise count twice. Relaxed in r²SCAN from HSE06's structure, and corrected likewise, the first cell too ends below its earlier energy, by at least the part that is left out.", "As the Fermi level rises through the gap, the defect's charge seems to go from +3 to +1, then −1, then −3. (+3/+1) isn't settled: at a charge of +2, its electron might trap itself in so polar a crystal, and no distortion that would trap it was calculated. Whatever that state's energy, the charges +3 and +1 cross 0.69 eV above the valence-band top and 0.81 eV below the conduction-band bottom. The charge of +1 may not be stable at all, since the state at a charge of +2 may lie lower. (+1/−1) isn't settled: at a charge of 0, its electron might trap itself in so polar a crystal, and no distortion that would trap it was calculated. Whatever that state's energy, the charges +1 and −1 cross 0.85 eV above the valence-band top and 0.65 eV below the conduction-band bottom, so the donor level is at least that deep. The charge of −1 may not be stable at all, since the state at a charge of 0 may lie lower. (−1/−3) isn't settled: at a charge of −2, its hole might trap itself in so polar a crystal, and no distortion that would trap it was calculated. Whatever that state's energy, the charges −1 and −3 cross 1.18 eV above the valence-band top and 0.32 eV below the conduction-band bottom. The charge of −1 may not be stable at all, since the state at a charge of −2 may lie lower.", "Counting from the valence-band top, the study from r²SCAN's energies, in the same gap, has (+3/+1) unsettled at 0.72 eV; (+1/−1) unsettled at 0.92 eV; (−1/−3) unsettled at 1.18 eV. Not all of that study's levels are settled.", "At a charge of −3, it has 4 Nb at 2.06 to 2.18 Å and 3 O at 2.18 to 2.40 Å, and one O atom has moved 1.0 Å away from it. At a charge of −1, it has 3 Nb at 1.87 to 2.09 Å, and one O atom has moved 3.1 Å away from it. At a charge of +1, it has 4 Nb at 2.05 to 2.19 Å and 3 O at 2.21 to 2.38 Å, and one O atom has moved 1.1 Å away from it. At a charge of +3, it has 4 Nb at 2.07 to 2.13 Å and 3 O at 2.20 to 2.40 Å, and one O atom has moved 1.2 Å away from it.", "The defect's own relaxation in HSE06 gained 0.92 eV at +3, 0.75 eV at +1, 0.58 eV at −1 and 0.51 eV at −3.", "The study stops at a charge of +3, though the defect may have more electrons to lose. So a level may be missing where the Fermi level is low.", "These further numbers aren't settled. States at a charge of +2, 0 and −2 aren't counted, since a carrier is held only weakly or loosely, and a distortion that wasn't calculated might trap it. If they are counted, then by HSE06's own states, at +3, +2, +1, 0, −1, −2 and −3, the metastable (−2/−3) lies 0.46 eV above the valence-band top, the metastable (+1/0) lies 0.53 eV below the conduction-band bottom, (+3/+2) lies 1.31 eV inside the conduction band, the uncounted state at a charge of −2 misses being stable by 0.72 eV, the uncounted state at a charge of 0 misses being stable by 0.12 eV and the uncounted state at a charge of +2 misses being stable by 2.12 eV.", "At a charge of −1 it has in effect taken one O's site in the first supercell, so the atom without a site is the host's."], "on DD-RSH-CAM": ["Our DFT code then relaxed the perfect cell and nine of the defect's structures in DD-RSH-CAM, on the same lattice. The perfect cell's atoms moved by up to 0.04 Å, which gained 0.40 eV, and the defect's structures were given the same moves beforehand. The valence-band top and the gap of 1.53 eV are DD-RSH-CAM's by our DFT code for the crystal's own cell, whose atoms were relaxed likewise, but on a k-mesh and with its symmetry kept. That narrowed the gap by 0.02 eV. DD-RSH-CAM's share of exact exchange falls from 100% at short range to 10% at long range, which is the inverse of the crystal's electronic permittivity, and is half way between at 0.3 Å. Where a band edge is made of d levels whose shell isn't full, DD-RSH-CAM's gap can be far too wide: by 1 to 3 eV in the monoxides from MnO to NiO (Liu et al., 2020, J. Phys.: Condens. Matter 32, 015502). In our tests it is 0.7 eV too wide in TiO₂, whose shell is empty, and in LiCoO₂, whose cobalt has no moment, it is 6.5 eV where HSE06 gives 4.2.", "The study in r²SCAN has these doubts. At a charge of +1, but for the move of the valence-band top to HSE06's, holes are bound hardly more deeply than in the perfect crystal, if at all, and may lie on the host. So that charge isn't counted. Whether a charge more positive than −1 is stable isn't known, since that turns on an energy that this method can't give. The hybrid started only from what was supplied, and from that study's structures, so a level beside a charge of +1 isn't settled here either.", "At each structure's end our DFT code searched for a lower electronic state, with the net spin free. The atoms were held in that search, so it can miss a state that is lower only once they have moved. For the states that count it found none more than 0.03 eV lower.", "Last, this hybrid relaxed the defect straight from each supplied structure. At +1 and −1 that gave the state that counts, whose gain on relaxing is from there.", "With r²SCAN, VASP also relaxed the states that are stable or nearly so in a larger supercell, of 192 atoms whose images lie 13.2 Å apart, and corrected them likewise. That changed their energies by +1.10 eV at +3, +0.70 eV at +1, +0.60 eV at −1 and −0.41 eV at −3. In that cell they and the perfect crystal were last relaxed with four k-points in place of one, which by itself changed their energies by up to 0.06 eV. DD-RSH-CAM wasn't run in that cell, and its energies at those charges are given the same changes. Any other charge takes the change of the nearest one that was repeated.", "As the Fermi level rises through the gap, the defect's charge seems to go from +3 to +1, then −1, then −3. (+3/+1) isn't settled: at a charge of +2, its electron might trap itself in so polar a crystal, and no distortion that would trap it was calculated. Whatever that state's energy, the charges +3 and +1 cross 0.67 eV above the valence-band top and 0.86 eV below the conduction-band bottom. The charge of +1 may not be stable at all, since the state at a charge of +2 may lie lower. (+1/−1) isn't settled: at a charge of 0, its electron might trap itself in so polar a crystal, and no distortion that would trap it was calculated. Whatever that state's energy, the charges +1 and −1 cross 0.86 eV above the valence-band top and 0.67 eV below the conduction-band bottom, so the donor level is at least that deep. The charge of −1 may not be stable at all, since the state at a charge of 0 may lie lower. (−1/−3) isn't settled: at a charge of −2, its hole might trap itself in so polar a crystal, and no distortion that would trap it was calculated. Whatever that state's energy, the charges −1 and −3 cross 1.22 eV above the valence-band top and 0.31 eV below the conduction-band bottom. The charge of −1 may not be stable at all, since the state at a charge of −2 may lie lower.", "Counting from the valence-band top, the study from r²SCAN's energies, in HSE06's gap of 1.5 eV, has (+3/+1) unsettled at 0.72 eV; (+1/−1) unsettled at 0.92 eV; (−1/−3) unsettled at 1.18 eV. Not all of that study's levels are settled.", "At a charge of −3, it has 4 Nb at 2.06 to 2.18 Å and 3 O at 2.17 to 2.39 Å, and one O atom has moved 1.0 Å away from it. At a charge of −1, it has 3 Nb at 1.86 to 2.09 Å, and one O atom has moved 3.1 Å away from it. At a charge of +1, it has 3 Nb at 1.86 to 2.10 Å, and one O atom has moved 3.2 Å away from it. At a charge of +3, it has 4 Nb at 2.07 to 2.13 Å and 3 O at 2.19 to 2.39 Å, and one O atom has moved 1.2 Å away from it.", "The defect's own relaxation in DD-RSH-CAM gained 1.17 eV at +3, 0.81 eV at +1, 0.76 eV at −1 and 0.63 eV at −3.", "The study stops at a charge of +3, though the defect may have more electrons to lose. So a level may be missing where the Fermi level is low.", "These further numbers aren't settled. States at a charge of +2, 0 and −2 aren't counted, since a carrier is held only weakly or loosely, and a distortion that wasn't calculated might trap it. If they are counted, then by DD-RSH-CAM's own states, at +3, +2, +1, 0, −1, −2 and −3, the metastable (−2/−3) lies 0.51 eV above the valence-band top, the metastable (+1/0) lies 0.47 eV below the conduction-band bottom, (+3/+2) lies 1.25 eV inside the conduction band, the uncounted state at a charge of −2 misses being stable by 0.71 eV, the uncounted state at a charge of 0 misses being stable by 0.20 eV and the uncounted state at a charge of +2 misses being stable by 2.11 eV.", "At a charge of +1 and −1 it has in effect taken one O's site in the first supercell, so the atom without a site is the host's."]}, "run_times": ["HSE06 single point, with a search for lower states, in our DFT code (96 atoms): 1,229 s on 8 vCPUs (AMD EPYC).", "HSE06 relaxation, with a search for lower states, in our DFT code, 8 runs (96 to 97 atoms): 731 to 9,178 s each on 8 vCPUs (AMD EPYC, Intel Xeon).", "HSE06 band edges of the host in our DFT code (48 atoms): 78 s on 16 vCPUs (AMD EPYC).", "HSE06 relaxation of the host's own cell in our DFT code (48 atoms): 531 s on 8 vCPUs (AMD EPYC).", "HSE06 band edges of the host in our DFT code (48 atoms): 174 s on 8 vCPUs (AMD EPYC).", "DD-RSH-CAM single point, with a search for lower states, in our DFT code (96 atoms): 3,382 s on 8 vCPUs (Intel Xeon).", "DD-RSH-CAM relaxation, with a search for lower states, in our DFT code, 9 runs (96 to 97 atoms): 2,061 to 17,673 s each on 8 vCPUs (AMD EPYC, Intel Xeon).", "DD-RSH-CAM band edges of the host in our DFT code (48 atoms): 197 s on 16 vCPUs (AMD EPYC).", "DD-RSH-CAM relaxation of the host's own cell in our DFT code (48 atoms): 778 s on 8 vCPUs (AMD EPYC).", "DD-RSH-CAM band edges of the host in our DFT code (48 atoms): 281 s on 8 vCPUs (AMD EPYC).", "HSE06 relaxation, with a search for lower states, in our DFT code, 2 runs (97 atoms): 48 to 72 s each on one H100.", "DD-RSH-CAM relaxation, with a search for lower states, in our DFT code, 2 runs (97 atoms): 64 to 87 s each on one H100.", "HSE06 single point of a reference in our DFT code (2 atoms): 6 s on 8 vCPUs (AMD EPYC).", "r²SCAN single point, with a search for lower states, in our DFT code, 5 runs (96 to 97 atoms): 194 to 496 s each on 8 vCPUs (AMD EPYC, AMD EPYC 9755, Intel Xeon).", "r²SCAN single point of a reference in our DFT code (2 atoms): 3 s on 8 vCPUs (AMD EPYC)."]}